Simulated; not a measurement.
{"formula": "MgNiPdIn", "space_group": "F-43m", "property": "relaxed structure and formation energy", "method": {"name": "r²SCAN", "program": "dft", "known_error": "On alloys and other crystals with few anions or none in our tests, it missed measured formation enthalpies by 0.05 eV per atom and volumes by 1.5% on average. Its competing phases and elements may have used any of our builds. Put on one zero, their energies agreed within 0.13 meV per atom in nine of ten, but about one magnetic run in fifty ended in another state."}, "notes": ["A learned potential took the relaxation's first steps, and DFT finished it. No distortion of lower symmetry was looked for, except any that an order of spins or orbitals brings, so the crystal may be unstable against one.", "The hull is built from a list of measured and predicted phases of these elements, in the same method. Most of those were relaxed by a learned potential and then loosely by DFT, which in a few left the potential's cell as it was.", "In our tests the cohesive energies of 22 transition metals missed by 0.4 eV per atom on average, and a compound carries its elements' errors in proportion.", "The states at the Fermi level are averaged over about 0.1 eV.", "Our list of phases has no other structure of this formula, so none was compared."], "values": {"formation_energy_eV_per_atom": -0.416, "energy_above_hull_meV_per_atom": 53, "cohesive_energy_eV_per_atom": 3.63, "band_gap_eV": 0.0, "states_at_fermi_level_per_eV_per_atom": 0.47, "unenhanced_sommerfeld_coefficient_mJ_per_K2_per_mol_of_atoms": 1.1, "density_g_per_cm3": 8.12, "volume_Å3_per_atom": 15.55, "magnetic_order": "none", "dimensions_of_bonding": 3, "is_polar": false, "nearest_neighbours_Å": {"Mg–Ni": 2.72, "Mg–Pd": 2.72, "Ni–In": 2.72}, "neighbours": {"Mg": "4 Pd at 2.72 Å, 4 Ni at 2.72 Å and 6 In at 3.14 Å", "Ni": "4 Mg at 2.72 Å, 4 In at 2.72 Å and 6 Pd at 3.14 Å", "Pd": "4 Mg at 2.72 Å, 4 In at 2.72 Å and 6 Ni at 3.14 Å", "In": "4 Ni at 2.72 Å, 4 Pd at 2.72 Å and 6 Mg at 3.14 Å"}, "lowest_mixture_of_other_formulas": [{"formula": "NiIn", "space_group": "P6/mmm", "share_of_atoms": 0.5, "formation_energy_eV_per_atom": -0.222, "structure_is_from": "the Materials Project"}, {"formula": "MgPd", "space_group": "Pm-3m", "share_of_atoms": 0.5, "formation_energy_eV_per_atom": -0.717, "structure_is_from": "the Materials Project"}], "energy_above_that_mixture_meV_per_atom": 53}, "structure": {"cell": {"a": 6.289}, "sites": [["Mg", "4a", 0, 0, 0], ["Ni", "4c", 0.25, 0.25, 0.25], ["Pd", "4d", 0.75, 0.75, 0.75], ["In", "4b", 0.5, 0.5, 0.5]], "relaxed_in": "r²SCAN", "before_relaxation": {"source": "a calculated one from the Open Quantum Materials Database", "space_group": "F-43m", "cell": {"a": 6.348}, "sites": [["Mg", "4a", 0, 0, 0], ["Ni", "4c", 0.25, 0.25, 0.25], ["Pd", "4d", 0.75, 0.75, 0.75], ["In", "4b", 0.5, 0.5, 0.5]]}}, "notes_on_the_results": {"notes": ["The formation energy is relative to hcp Mg, ferromagnetic fcc Ni, fcc Pd (ferromagnetic in r²SCAN, unlike the real metal; the moments lower that metal by about 10 meV per Pd atom) and tetragonal In.", "No lower state came from starting with parallel or opposed spins. The first, coarse run had moments, which died in the relaxation."]}, "run_times": {"relaxation_and_ground_state": ["The learned potential PET-OMat, first guess at the structure, which DFT may not use (4 atoms): 10 s on 4 vCPUs (Intel Xeon).", "r²SCAN single point, 7 runs: from 5 s (4 atoms, 5×5×5 k-mesh, spin-polarised) to 21 s (8 atoms, 256 k-points, spin-polarised, light settings) on 4 vCPUs (AMD EPYC), summing to 75 s.", "r²SCAN relaxation, 3 runs (4 atoms, 4 steps): from 10 s (9×9×9 k-mesh, spin-polarised) to 18 s (15×15×15 k-mesh) on 4 vCPUs (AMD EPYC), summing to 42 s.", "r²SCAN single point with band energies (4 atoms, 9×9×9 k-mesh, bands at 132 k-points): 13 s on 4 vCPUs (AMD EPYC).", "Together these used 9.3 vCPU-minutes."]}}